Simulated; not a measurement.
{"formula": "La2MgVO6", "space_group": "R-3", "property": "phonon spectrum", "method": {"name": "harmonic phonons by finite displacements in r²SCAN+U", "program": "Our DFT code for the forces and phonopy 4.13 for the interpolation, with our own scripts for the force constants and sums", "known_error": "In our tests of r²SCAN, 11 of 136 crystals with a measured structure had an imaginary mode, and in 7 crystals whose lowest mode was at 20i to 73i cm⁻¹, VASP's lay within 9 cm⁻¹ of it."}, "notes": ["The force constants are from frozen waves at 4 distinct wavevectors, on a superlattice that is at least 10 Å across.", "The LO–TO splitting is from Born charges and ε∞ found by perturbation theory in our DFT code with PBEsol+U, on the crystal as relaxed in PBEsol+U, with a U of 2.4 eV on V, so the longitudinal modes and the highest frequency are less sure than the rest.", "The zone's boundary is listed only where a wave doubles the cell.", "The dispersion's lines are in the reciprocal axes of the conventional cell, and run from Γ up to the wave that doubles the primitive cell. A point with * is interpolated, which is least sure for the lowest branches, and can make a real mode imaginary. At ζ = 0 the longitudinal modes have their shift for that direction.", "A negative frequency is an imaginary one.", "Wavevectors q are in the reciprocal axes of the conventional cell.", "The remaining notes are on the crystal's structure and ground state.", "r²SCAN+U can choose the wrong magnetic order, or give one to a crystal that really has none.", "A U can give moments to a compound with one d electron that really has none, as it does the metal SrVO₃, and VO₂, whose ions really pair."], "caution": "Some of these results are doubtful; see the notes after them.", "values": {"has_imaginary_modes": true, "most_imaginary_frequency_cm-1": -476, "most_imaginary_at": "q = (0, 1/2, 1)", "highest_frequency_cm-1": 728, "optical_frequencies_at_gamma_cm-1": [-32, -32, 87, 87, 114, 117, 167, 167, 257, 257, 266, 266, 286, 327, 358, 358, 390, 394, 407, 408, 408, 455, 455, 536, 582, 582, 728], "frequencies_at_zone_boundary_cm-1": {"q = (0, 1/2, 1)": [-476, -45, 81, 90, 96, 110, 110, 123, 177, 185, 220, 241, 269, 302, 302, 320, 322, 336, 354, 365, 380, 439, 455, 495, 508, 549, 568, 594, 594, 697], "q = (0, 0, 3/2)": [-300, -300, 95, 95, 95, 125, 146, 146, 196, 196, 229, 229, 244, 319, 331, 331, 337, 342, 365, 365, 404, 404, 456, 476, 486, 486, 505, 505, 685, 707], "q = (1/2, 0, 1/2)": [-257, 17, 77, 92, 104, 112, 114, 146, 153, 169, 181, 248, 257, 273, 312, 326, 341, 344, 373, 386, 391, 410, 442, 460, 479, 501, 529, 533, 693, 719]}, "dispersion_cm-1": {"(ζ, 0, 0)": {"ζ = 0": [-32, -32, 0, 0, 0, 87, 87, 114, 117, 167, 197, 257, 266, 266, 279, 286, 327, 358, 390, 394, 404, 407, 408, 455, 455, 520, 536, 582, 676, 728], "ζ = 3/4*": [-259, -232, 78, 104, 106, 120, 131, 143, 166, 177, 200, 221, 236, 291, 308, 320, 344, 359, 369, 376, 383, 408, 423, 470, 486, 507, 517, 557, 669, 720], "ζ = 3/2": [-476, -45, 81, 90, 96, 110, 110, 123, 177, 185, 220, 241, 269, 302, 302, 320, 322, 336, 354, 365, 380, 439, 455, 495, 508, 549, 568, 594, 594, 697]}, "(ζ, ζ, 0)": {"ζ = 0": [-32, -32, 0, 0, 0, 87, 87, 114, 117, 167, 197, 257, 266, 266, 279, 286, 327, 358, 390, 394, 404, 407, 408, 455, 455, 520, 536, 582, 676, 728], "ζ = 1/3*": [-328, -122, 77, 83, 90, 104, 119, 140, 178, 186, 208, 241, 254, 280, 290, 311, 325, 348, 356, 374, 390, 413, 423, 447, 511, 524, 533, 594, 664, 711], "ζ = 1/2": [-476, -45, 81, 90, 96, 110, 110, 123, 177, 185, 220, 241, 269, 302, 302, 320, 322, 336, 354, 365, 380, 439, 455, 495, 508, 549, 568, 594, 594, 697]}, "(0, 0, ζ)": {"ζ = 0": [-32, -32, 0, 0, 0, 87, 87, 114, 167, 167, 206, 257, 257, 266, 266, 286, 358, 358, 388, 394, 407, 408, 408, 437, 455, 455, 582, 582, 642, 728], "ζ = 3/4*": [-233, -233, 97, 97, 102, 115, 124, 124, 181, 181, 206, 212, 212, 294, 316, 316, 353, 375, 375, 385, 404, 404, 434, 457, 457, 459, 556, 556, 660, 722], "ζ = 3/2": [-300, -300, 95, 95, 95, 125, 146, 146, 196, 196, 229, 229, 244, 319, 331, 331, 337, 342, 365, 365, 404, 404, 456, 476, 486, 486, 505, 505, 685, 707]}}, "density_of_states": {"bin_width_cm-1": 40, "percent_of_modes": [0, 3, 12, 6, 7, 5, 5, 8, 9, 9, 7, 4, 5, 5, 3, 0, 2, 4, 0], "percent_imaginary": 6.7}, "mean_frequency_cm-1": null, "zero_point_energy_meV_per_atom": null, "vibrational_entropy_J_per_K_mol_atoms": null, "isochoric_heat_capacity_J_per_K_mol_atoms": null}, "structure": {"cell": {"a": 5.574, "c": 13.274}, "sites": [["La", "6c", 0, 0, 0.2503], ["Mg", "3a", 0, 0, 0], ["V", "3b", 0, 0, 0.5], ["O", "18f", 0.01, 0.4384, 0.2475]], "relaxed_in": "r²SCAN+U (U = 1 eV on V)", "starting_structure": "a calculated one from the Materials Project"}, "ground_state": {"method": "r²SCAN+U", "program": "our DFT code", "energy_above_hull_meV_per_atom": 0, "magnetic_order": "ferromagnetic"}, "notes_on_the_results": {"notes": ["There are imaginary modes at 4 of the 4 wavevectors that were calculated. The lowest calculated mode is 476i cm⁻¹ at q = (0, 1/2, 1). It has 100% of its kinetic energy on O. O moves furthest. So the crystal, as calculated, would distort at 0 K.", "The optical frequencies at Γ are without the shift of the longitudinal modes, which takes none above the highest.", "The sums over the modes don't count as values, since they need every mode to be real. With every imaginary mode, which is 6.7% of all, taken as a real one of the same size, the sums over the zone give a mean frequency of 321 cm⁻¹, a zero-point energy of 59.7 meV per atom, and at 298 K an entropy of 21.3 and a heat capacity of 20.0 J/(K·mol of atoms).", "In a magnet with a gap, an imaginary mode of over half the spectrum's highest frequency may mean that the electrons' calculated state is itself unstable, or nearly so, to another order of charges or orbitals. Its size may then be far off, and it needn't show that the real crystal distorts.", "The forces are those of its calculated ferromagnetic order at 0 K."]}, "run_times": {"this_property": ["Our DFT code, r²SCAN+U single point (10 atoms, 6×6×6 k-mesh, spin-polarised): 21 s on 4 vCPUs (AMD EPYC).", "Our DFT code, r²SCAN+U single point, 50 runs (spin-polarised): from 26 s (10 atoms, 6×6×6 k-mesh) to 1.7 min (20 atoms, 108 k-points) on 16 vCPUs (AMD EPYC), summing to 45 min.", "Our DFT code, PBEsol+U single point, 5 runs (10 atoms, spin-polarised): from 5 s (50 k-points, light settings) to 16 s (7×7×7 k-mesh) on 4 vCPUs (AMD EPYC), summing to 44 s.", "Our DFT code, PBEsol+U search for the lowest filling of the orbitals, 2 runs (10 atoms, 3×3×3 k-mesh, spin-polarised, light settings): 4 to 53 s each on 4 vCPUs (AMD EPYC).", "Our DFT code, PBEsol+U relaxation (10 atoms, 80 k-points, spin-polarised, 6 steps): 18 s on 4 vCPUs (AMD EPYC).", "Our DFT code, PBEsol+U single point with band energies (10 atoms, 7×7×7 k-mesh, bands at 92 k-points, spin-polarised): 9 s on 16 vCPUs (AMD EPYC).", "Our DFT code, PBEsol+U single point with band energies (10 atoms, 7×7×7 k-mesh, bands at 56 k-points, spin-polarised): 21 s on 4 vCPUs (Intel Xeon).", "Our DFT code, PBEsol+U DFPT permittivity and Born charges with their ground state (10 atoms, 6×6×6 k-mesh, further k-points of its own for the field's response, spin-polarised): 42 s on 16 vCPUs (AMD EPYC).", "phonopy, phonon spectrum and thermal properties from given force constants (10 atoms): 3 s on 4 vCPUs (AMD EPYC).", "phonopy, phonon density of states from given force constants (10 atoms): 2 s on 4 vCPUs (AMD EPYC).", "phonopy, phonon dispersion from given force constants (10 atoms): 2 s on 4 vCPUs (AMD EPYC).", "Together these used 12 vCPU-hours."]}}